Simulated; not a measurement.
{"formula": "Nb2Pd3Se8", "space_group": "Pbam", "property": "dielectric response", "method": {"name": "r²SCAN perturbation theory, at 0 K", "program": "dft", "known_error": "In our tests against measurements, in r²SCAN, electronic permittivities over 5, in transition metals' compounds, were typically 16% too high (12 crystals), and static ones under 20 in those compounds were 13% off (10, mostly measured at room temperature)."}, "notes": ["In our tests on crystals that have gaps under 1.5 eV and no Pb or Bi, the electronic permittivity was up to 40% off.", "The indices and the reflectance, at normal incidence, hold well below the gap and above the vibrations, and the polarisability is by Clausius and Mossotti's relation. A single permittivity is a mean over directions, and the single index and the reflectance follow from the mean electronic permittivity. The principal indices are listed lowest first, and the birefringence is their spread.", "Tensors have x along a and y in the plane of a and b, and a Born tensor is that of the atom at its site's listed position, with a row for each direction of the field. An element's sites are numbered in the structure's order.", "The listed frequencies are harmonic, at Γ and transverse, with each degenerate set given once. Stability away from Γ wasn't calculated."], "caution": "Some of these results are doubtful; see the notes after them.", "structure": {"cell": {"a": 11.029, "b": 15.384, "c": 3.592}, "sites": [["Pd", "2a", 0, 0, 0], ["Pd", "4g", 0.1398, 0.2776, 0], ["Nb", "4h", 0.2, 0.8776, 0.5], ["Se", "4g", 0.0316, 0.8427, 0], ["Se", "4g", 0.2227, 0.0011, 0], ["Se", "4h", 0.0672, 0.3756, 0.5], ["Se", "4h", 0.2341, 0.7131, 0.5]], "relaxed_in": "r²SCAN", "starting_structure": "a calculated one from the Materials Project"}, "values": {"static_permittivity": 15.1, "electronic_permittivity": 13.3, "ionic_permittivity": 1.78, "refractive_index": 3.64, "principal_refractive_indices": [3.464, 3.496, 3.95], "birefringence": 0.486, "reflectance_below_the_gap": 0.324, "electronic_polarisability_Å3_per_formula_unit": 58.5, "static_permittivity_tensor": [[13.1, 0, 0], [0, 12.9, 0], [0, 0, 19.2]], "electronic_permittivity_tensor": [[12.0, 0, 0], [0, 12.2, 0], [0, 0, 15.6]], "born_charges_e": [{"site": "Pd1", "mean": -1.07, "tensor": [[-1.59, -0.14, 0], [-1.1, -0.09, 0], [0, 0, -1.53]]}, {"site": "Pd2", "mean": 0.06, "tensor": [[-0.42, 0.2, 0], [-0.08, -0.31, 0], [0, 0, 0.92]]}, {"site": "Nb", "mean": 2.96, "tensor": [[2.21, -1.23, 0], [-1.0, 2.14, 0], [0, 0, 4.53]]}, {"site": "Se1", "mean": -0.58, "tensor": [[-0.2, -0.01, 0], [-0.48, -0.63, 0], [0, 0, -0.91]]}, {"site": "Se2", "mean": -0.86, "tensor": [[-0.29, 0.06, 0], [0.76, -0.86, 0], [0, 0, -1.44]]}, {"site": "Se3", "mean": -0.67, "tensor": [[-0.79, 0.12, 0], [-0.18, -0.11, 0], [0, 0, -1.13]]}, {"site": "Se4", "mean": -0.37, "tensor": [[0.28, 0.3, 0], [0.01, -0.19, 0], [0, 0, -1.21]]}], "infrared_active_frequencies_cm-1": [43, 54, 57, 61, 67, 86, 107, 108, 120, 124, 145, 146, 153, 163, 163, 171, 177, 179, 221, 222, 231, 232, 236, 244, 248, 250, 251, 253, 278, 278, 286, 290], "permittivity_that_each_adds": [0.0, 0.02, 0.0, 0.13, 0.13, 0.54, 0.0, 0.07, 0.0, 0.01, 0.01, 0.06, 0.0, 0.02, 0.02, 0.0, 0.01, 0.02, 0.0, 0.0, 0.03, 0.02, 0.3, 0.2, 0.0, 0.01, 0.01, 0.0, 0.08, 0.04, 0.02, 0.0], "other_optical_frequencies_cm-1": [19, 28, 30, 33, 43, 62, 64, 74, 75, 76, 83, 88, 93, 138, 140, 145, 147, 151, 155, 159, 171, 172, 172, 176, 178, 185, 187, 199, 200, 232, 233, 233, 234, 236, 241, 241, 243, 244, 245, 280, 281, 285, 287], "highest_polar_longitudinal_frequency_cm-1": 290}, "ground_state": {"method": "r²SCAN", "program": "dft", "energy_above_hull_meV_per_atom": 0, "magnetic_order": "none"}, "notes_on_the_results": {"notes": ["The k-mesh may be coarse for the vibrations. It wasn't refined further, since a small error in their forces would change the static permittivity by under 4%.", "The least direct gap is only 0.77 eV in r²SCAN, whose gaps are usually too narrow, so the electronic permittivity and the figures that grow with it may be too large. In our tests r²SCAN's ε∞ was 7% above measurement in GaAs, but 29% in Cu₂O, whose band edge has d states.", "Of the 1.78 that the ions add to the mean permittivity, 0.54 comes from the vibration at 86 cm⁻¹ (kinetic energy 47% Se, 34% Pd and 19% Nb), 0.30 from that at 236 cm⁻¹ (43% Pd, 42% Se and 14% Nb) and 0.20 from that at 244 cm⁻¹ (50% Nb, 33% Se and 17% Pd). The lowest vibration that adds 0.1 or more is at 61 cm⁻¹ (58% Se, 23% Pd and 19% Nb), and adds 0.13. The polar vibrations' mean frequency, weighted by what each adds and taken over inverse squares, is 104 cm⁻¹. That leaves out those under 61 cm⁻¹, which together add only 0.03.", "The lowest optical vibration's kinetic energy is 60% Se, 21% Pd and 19% Nb, and the highest one's 44% Nb, 43% Se and 13% Pd.", "The lowest frequency is too near zero to tell whether the crystal would distort, since for such a vibration a real one under 20 cm⁻¹ can't be told from an imaginary one.", "The structure's symmetry forbids piezoelectricity.", "The remaining notes are on the crystal's structure and ground state.", "At its size, the gap in r²SCAN is typically 20 to 40% too narrow, by our tests, and can be under half the real one."]}, "run_times": {"this_property": ["r²SCAN DFPT Γ-point phonons, permittivity and Born charges with their ground state (26 atoms, 72 k-points, further k-points of its own for the field's response): 11 min on 16 vCPUs (Intel Xeon)."]}}